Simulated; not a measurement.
{"formula": "RbAg2U2S6", "space_group": "P-1", "property": "magnetic ground state among collinear orders", "method": {"name": "r²SCAN+rVV10", "program": "dft", "known_error": "On compounds of Ce, Yb and the actinides in our tests, it told rightly whether a magnet has a net moment or is an antiferromagnet in 29 of 41, and gave moments to 30 of 43 that have no magnetic order. Its competing phases and elements may have used any of our builds. Put on one zero, their energies agreed within 0.13 meV per atom in nine of ten, but about one magnetic run in fifty ended in another state."}, "notes": ["The moments are spins alone, and a site's is that within a sphere whose radius is about 0.4 of its atom's shortest bond.", "A label such as S2 counts that element's sites, in the structure's order.", "The values with spin–orbit coupling rest on a further run, with no atom moved and the spins started along c. All the others leave it out. A small change in an actinide's spin doesn't show that the coupling matters little.", "A partly filled 5f shell has several states in r²SCAN, and a calculation can end in one that is up to 0.1 eV per atom above the lowest, with another gap and another ranking of the magnetic orders.", "The moments on uranium are the spins alone, without the orbital moment, which opposes the spin and is usually as large or larger. The real moments on uranium, and their order, may be quite different, or they may vanish.", "r²SCAN puts the filled 5f levels of uranium too high and the empty ones too low, so the real gap may be much wider than r²SCAN's.", "The ground state's two gaps alone don't show whether spin–orbit coupling has inverted the bands."], "caution": "Some of these results are doubtful; see the notes after them.", "structure": {"cell": {"a": 7.262, "b": 7.179, "c": 6.837, "alpha": 64.97, "beta": 71.86, "gamma": 61.09}, "sites": [["Rb", "1a", 0, 0, 0], ["Ag", "2i", 0.3436, 0.7501, 0.4943], ["U", "2i", 0.3308, 0.3303, 0.0021], ["S", "2i", 0.0347, 0.6884, 0.7544], ["S", "2i", 0.3603, 0.539, 0.2346], ["S", "2i", 0.4166, 0.0714, 0.7638]], "relaxed_in": "r²SCAN+rVV10", "starting_structure": "a calculated one from the Alexandria database"}, "values": {"magnetic_order": "antiferromagnetic", "kind_of_order_is_decided_in_this_method": false, "net_moment_μB_per_formula_unit": 0.0, "site_moments_μB": {"U": [1.61, -1.61], "S2": [0.07, -0.07], "S3": [0.08, -0.08]}, "with_spin_orbit": {"sizes_of_spin_moments_μB": {"U": 1.46}}, "without_it_on_the_same_k_points": {"sizes_of_spin_moments_μB": {"U": 1.61}}, "list_of_orders": [{"order": "spins opposed in none of the U–U pairs at 4.16 Å, none at 4.21 Å, all at 6.35 Å and all at 6.84 Å", "energy_meV_per_magnetic_atom": -1.8}, {"order": "the ground state's order (spins opposed in none of the U–U pairs at 4.16 Å, half at 4.21 Å, none at 6.35 Å and none at 6.84 Å)", "energy_meV_per_magnetic_atom": -1.4}, {"order": "parallel spins", "energy_meV_per_magnetic_atom": 0}, {"order": "spins opposed in none of the U–U pairs at 4.16 Å, half at 4.21 Å, all at 6.35 Å and all at 6.84 Å", "energy_meV_per_magnetic_atom": 0.6}, {"order": "spins opposed in all of the U–U pairs at 4.16 Å, none at 4.21 Å, none at 6.35 Å and 1/3 at 6.84 Å", "energy_meV_per_magnetic_atom": 4.2}]}, "ground_state": {"method": "r²SCAN+rVV10", "program": "dft", "energy_above_hull_meV_per_atom": 86}, "notes_on_the_results": {"notes": ["By their coarse meshes of k-points, the list's energies can be several meV off.", "The crystal's relaxation moved far from the starting structure.", "The magnetic order is undecided, since the lowest states are too close to rank with confidence. One of them has a net moment of 3.0 μB per formula unit, and the values are for another. Spins are parallel out to 4.16 Å, and opposed in half of the U–U pairs at 4.21 Å. The spins form (100) layers 2.1 to 4.2 Å apart, two up and two down.", "This is the lowest state found from 23 collinear starts. The list's distances and energies, per U, are from rougher runs with fewer k-points, on the structure relaxed from parallel spins. With the two compared states relaxed and with the full k-points, this state lies 0.5 meV per U below parallel spins. The order that is lowest in the list has no final run to set against this one, so the pattern of the opposed spins is in doubt. The list leaves out further states, from +3.0 up."]}}